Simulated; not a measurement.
{"formula": "HfC", "space_group": "Fm-3m", "property": "relaxed structure and ground state", "method": {"name": "PBEsol", "program": "dft", "in_general": "The crystal is relaxed with density functional theory in a plane-wave PAW code, using PBEsol, a GGA functional, with spin. DFT starts from a learned potential's guess (PET-MAD or PET-OMat) where that lies near the starting structure, and from the starting structure too where the guess goes far. A few collinear magnetic orders are tried wherever a moment survives, and the relaxation keeps the starting symmetry unless such an order lowers it. All this is at 0 K, for perfectly ordered crystals, without zero-point energy, spin–orbit coupling, a Hubbard U or long-range dispersion forces."}, "structure": {"cell": {"a": 4.607}, "sites": [["Hf", "4a", 0, 0, 0], ["C", "4b", 0.5, 0.5, 0.5]], "relaxed_in": "PBEsol", "starting_structure": "a calculated one from the Materials Project", "before_relaxation": {"space_group": "Fm-3m", "cell": {"a": 4.634}, "sites": [["Hf", "4a", 0, 0, 0], ["C", "4b", 0.5, 0.5, 0.5]]}}, "values": {"volume_Å3_per_atom": 12.22, "density_g_per_cm3": 12.94, "formation_energy_eV_per_atom": -0.995, "band_gap_eV": 0.0, "magnetic_order": "none"}, "notes_on_the_results": {"notes": ["Relaxed HfC: space group Fm-3m, 2 atoms in the primitive cell, 12.22 Å³ per atom, 12.94 g/cm³", "Neighbours: Hf has 6 C at 2.30 Å and 12 Hf at 3.26 Å [HfC₆ octahedron]. C has 6 Hf at 2.30 Å.", "Formation energy: −0.995 eV per atom, from hcp Hf (space group P6_3/mmc) and graphite (space group P6_3/mmc).", "Magnetism: no moments. No lower state came from starting with parallel spins.", "Band gap (PBEsol): none, so it is a metal. Its electrons could fill whole bands, but these overlap the next by at least 1.49 eV. The density of states at the Fermi level, averaged over about 0.1 eV, is 0.14 per eV per atom."]}, "run_times": {"this_calculation": ["PBEsol single point, 4 runs (2 atoms): from 1 s (7×7×7 k-mesh, spin-polarised) to 2 s (13×13×13 k-mesh, spin-polarised, light settings) on 4 vCPUs (AMD EPYC), summing to 6 s.", "PBEsol relaxation, 2 runs (2 atoms): 3 s (15×15×15 k-mesh, 5 steps) and 4 s (20×20×20 k-mesh, 4 steps) on 4 vCPUs (AMD EPYC).", "PBEsol single point with band energies (2 atoms, 12×12×12 k-mesh, bands at 256 k-points): 2 s on 4 vCPUs (AMD EPYC).", "Together these used 60 vCPU-seconds."]}}